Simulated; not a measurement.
{"formula": "Cu2ZnO4", "space_group": "P-1", "property": "spin–orbit splittings at the band edges", "method": {"name": "r²SCAN with spin–orbit coupling", "program": "dft", "known_error": "In our tests on 11 semiconductors with no atom heavier than tellurium, r²SCAN's split-off energies were typically 5% under the measured ones (in Carrier and Wei, arXiv:cond-mat/0403409), while its gaps are usually too narrow, and its spin splittings have had only one test against measurement (Sakano et al., arXiv:1205.3005)."}, "notes": ["The bands, and so the gap, were made self-consistent with spin–orbit coupling, with no atom moved.", "The crystal has an inversion, which with time reversal keeps every level twofold, so no band's spins are split.", "Coordinates of k are in the reciprocal axes of the conventional cell.", "The remaining notes are on the crystal's structure and ground state.", "The gap of an oxide of Zn, Cd, In or tetravalent Sn in r²SCAN is often half the real one."], "caution": "The crystal's structure or ground state is in some doubt; see the notes after the results.", "structure": {"cell": {"a": 3.2, "b": 9.087, "c": 10.003, "alpha": 88, "beta": 81.36, "gamma": 82.41}, "sites": [["Cu", "2i", -0.0051, 0.0729, 0.1163], ["Cu", "2i", 0.1669, 0.5657, 0.882], ["Cu", "2i", 0.1671, 0.4264, 0.6083], ["Cu", "2i", 0.2435, 0.0637, 0.6118], ["Zn", "2i", 0.3819, 0.7352, 0.1692], ["Zn", "2i", 0.226, 0.2322, 0.3409], ["O", "2i", 0.215, 0.7481, 0.7985], ["O", "2i", 0.1045, 0.6148, 0.5333], ["O", "2i", 0.1108, 0.3786, 0.9507], ["O", "2i", 0.2067, 0.8923, 0.0435], ["O", "2i", 0.1852, 1.011, 0.2718], ["O", "2i", 0.1659, 0.243, 0.6974], ["O", "2i", 0.3806, 0.8802, 0.5331], ["O", "2i", 0.4831, 0.4788, 0.7344]], "relaxed_in": "r²SCAN", "starting_structure": "a calculated one from the Alexandria database"}, "values": {"r²SCAN_gap_without_the_coupling_eV": 0.39, "r²SCAN_gap_with_the_coupling_eV": 0.39, "valence_top_at": "zone-boundary point k = (0, 0, 0.5)", "conduction_bottom_at": "near k = (0.21, 0.06, 0.06)", "valence_spin_splitting_meV": 0, "valence_spin_splitting_coefficient_α_eV_Å": 0, "conduction_spin_splitting_meV": 0, "conduction_spin_splitting_coefficient_α_eV_Å": 0}, "ground_state": {"method": "r²SCAN", "program": "dft", "energy_above_hull_meV_per_atom": 43, "magnetic_order": "none"}, "notes_on_the_results": {"notes": ["Without the coupling, neither edge is a threefold level that lies clear of the other bands, so no split-off energy is given.", "The remaining notes are on the crystal's structure and ground state.", "The crystal's relaxation moved far from the starting structure.", "The crystal lies 43 meV per atom above another structure of this formula, one from the Materials Project in space group Fd-3m."]}, "run_times": {"this_property": ["r²SCAN+SOC single point with band energies (28 atoms, 56 k-points, with a search for the band edges over many further k-points): 48 s on 16 vCPUs (AMD EPYC)."]}}